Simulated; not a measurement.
{"formula": "Hf2CrAl3", "space_group": "R-3m", "property": "relaxed structure and formation energy", "method": {"name": "r²SCAN", "program": "dft", "known_error": "On magnetic metals in our tests, it missed measured formation enthalpies by 0.08 eV per atom and volumes by 2% on average. Its competing phases and elements may have used any of our builds. Put on one zero, their energies agreed within 0.13 meV per atom in nine of ten, but about one magnetic run in fifty ended in another state."}, "notes": ["A learned potential took the relaxation's first steps, and DFT finished it. No distortion of lower symmetry was looked for, except any that an order of spins or orbitals brings, so the crystal may be unstable against one.", "The values with spin–orbit coupling rest on a further run, with no atom moved and the spins started along c. All the others leave it out.", "The hull is built from a list of measured and predicted phases of these elements, in the same method. Most of those were relaxed by a learned potential and then loosely by DFT, which in a few left the potential's cell as it was.", "In our tests the cohesive energies of 22 transition metals missed by 0.4 eV per atom on average, and a compound carries its elements' errors in proportion.", "The states at the Fermi level are averaged over about 0.1 eV.", "The formation energy is relative to hcp Hf, antiferromagnetic bcc Cr and fcc Al.", "Our list of phases has no other structure of this formula, so none was compared.", "r²SCAN puts the magnetic metals Cr, Fe and Co too low in energy beside many of their compounds, so one that has been made can seem unstable, most of all where that element is among its competing phases. In our tests, the formation energies of CoSb, Co₂P, Zr₂Co, HfCo₂, FeGe, FeSi and Cr₃Si lay about 0.1 to 0.2 eV per atom above measured ones, but those of Pt's alloys with Cr or Fe (CrPt₃, FePt, FePt₃ and Fe₃Pt) lay about as far below.", "r²SCAN can give a metal moments that are too large, or that the real one lacks, and can choose the wrong order."], "values": {"formation_energy_eV_per_atom": -0.417, "energy_above_hull_meV_per_atom": 0, "cohesive_energy_eV_per_atom": 4.91, "band_gap_eV": 0.0, "states_at_fermi_level_per_eV_per_atom": 0.58, "unenhanced_sommerfeld_coefficient_mJ_per_K2_per_mol_of_atoms": 1.37, "density_g_per_cm3": 7.93, "volume_Å3_per_atom": 17.1, "magnetic_order": "antiferromagnetic", "kind_of_order_is_decided_in_this_method": true, "net_moment_μB_per_formula_unit": 0.0, "formation_energy_with_spin_orbit_eV_per_atom": -0.418, "band_gap_with_spin_orbit_eV": 0.0, "states_at_fermi_level_with_spin_orbit_per_eV_per_atom": 0.59, "dimensions_of_bonding": 3, "is_polar": false, "nearest_neighbours_Å": {"Cr–Al": 2.61, "Hf–Al": 3.02}, "neighbours": {"Hf": "9 Al (3 at 3.02 and 6 at 3.11 Å), 3 Cr at 3.09 Å and 4 Hf (3 at 3.20 and 1 at 3.26 Å)", "Cr": "6 Al at 2.61 Å and 6 Hf at 3.09 Å [icosahedron]", "Al": "2 Cr at 2.61 Å, 4 Al at 2.64 Å and 6 Hf (2 at 3.02 and 4 at 3.11 Å) [icosahedron]"}, "lowest_mixture_of_other_formulas": [{"formula": "Hf6Al7", "space_group": "R-3m", "share_of_atoms": 0.433, "formation_energy_eV_per_atom": -0.489, "structure_is_from": "Alexandria"}, {"formula": "HfAl2", "space_group": "P6_3/mmc", "share_of_atoms": 0.4, "formation_energy_eV_per_atom": -0.512, "structure_is_from": "the Materials Project"}, {"formula": "Cr", "share_of_atoms": 0.167}], "energy_above_that_mixture_meV_per_atom": 0}, "structure": {"cell": {"a": 5.286, "c": 12.723}, "sites": [["Hf", "6c", 0, 0, 0.3717], ["Cr", "3a", 0, 0, 0], ["Al", "9d", 0.5, 0, 0.5]], "relaxed_in": "r²SCAN", "before_relaxation": {"source": "a calculated one from the Alexandria database", "space_group": "R-3m", "cell": {"a": 5.247, "c": 12.813}, "sites": [["Hf", "6c", 0, 0, 0.3712], ["Cr", "3a", 0, 0, 0], ["Al", "9d", 0.5, 0, 0.5]]}}, "run_times": {"relaxation_and_ground_state": ["The learned potential PET-OMat, first guess at the structure, which DFT may not use (6 atoms): 7 s on 4 vCPUs (AMD EPYC).", "r²SCAN single point, 7 runs: from 7 s (6 atoms, 7×7×7 k-mesh, light settings) to 26 s (6 atoms, 1,024 k-points, spin-polarised) on 4 vCPUs (AMD EPYC), summing to 92 s.", "r²SCAN single point, 3 runs (12 atoms, spin-polarised): from 7 s (200 k-points, light settings) to 15 s (216 k-points, light settings) on 16 vCPUs (AMD EPYC), summing to 36 s.", "r²SCAN relaxation, 3 runs (spin-polarised): from 9 s (12 atoms, 196 k-points, 5 steps) to 23 s (12 atoms, 200 k-points, 5 steps) on 16 vCPUs (AMD EPYC), summing to 43 s.", "r²SCAN single point with band energies (12 atoms, 500 k-points, bands at 150 k-points, spin-polarised): 25 s on 16 vCPUs (AMD EPYC).", "r²SCAN single point with density of states (12 atoms, 108 k-points, 864-point k-mesh for the density of states, spin-polarised): 14 s on 16 vCPUs (AMD EPYC).", "r²SCAN+SOC single point with density of states (12 atoms, 108 k-points, 864-point k-mesh for the density of states): 34 s on 16 vCPUs (AMD EPYC).", "Together these used 47 vCPU-minutes."]}}